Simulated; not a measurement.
{"defect": "a regular O atom, as a place where a carrier may trap itself", "place": "4.5 Å into the amorphous In₃GaZn₂O₈ from interface 1, amorphous In₃GaZn₂O₈ under amorphous Al₂O₃", "stack": "amorphous Al₂O₃ on amorphous In₃GaZn₂O₈", "series": ["regular sites of one stack as traps, in a stack of amorphous Al₂O₃ on amorphous In₃GaZn₂O₈"], "model": "The clean cell has 270 atoms and is 11.0 × 11.0 Å in the plane. It repeats 15 Å of amorphous In₃GaZn₂O₈ and 12 Å of amorphous Al₂O₃, with no vacuum. The periodic stack has 15 Å of amorphous In₃GaZn₂O₈ and 12 Å of amorphous Al₂O₃, with two abrupt interfaces and no hydrogen. Both glasses were melted and quenched together, with walls to keep their cations from mixing, on the learned potential NEP89, and then annealed on the learned potential PET-MAD, while a restraint kept the layers from polarising along the normal. This one was chosen from 8 that r²SCAN relaxed, by their energies, gaps, built-in fields and odd coordinations. It was quenched as InGaZnO₄, and In then replaced half of the Ga, evenly in depth and on the sites with more neighbours. r²SCAN aged it by keeping whichever of 882 local disturbances lowered it, and relaxed its atoms and its period at a fixed area. The glass rearranged on that replacement, with atoms moving by up to 2.1 Å, so a site may have other neighbours than in the InGaZnO₄ stack. It is one model of many possible local structures.", "method": "Plane-wave PAW DFT in our DFT code, with waves that fade out about a cutoff of 510 eV and end at 561, the one k-point (¼, ¼, ¼) and 0.01 eV of Gaussian smearing. The meta-GGA r²SCAN and the screened hybrid HSE06 each relaxed all the atoms, at a fixed lattice. The learned potential PET-MAD, which knows no charge, relaxed 42 starts near this site and proposed 8 forms. Rough neutral single points, and then the relaxed states' orbitals, suggested which charges could be stable with the Fermi level between about -0.1 and 2.5 eV on HSE06's scale below. No charge past ±4 was tried, nor past ±2 in a cell that differs from the clean one only by an O atom or an added H. r²SCAN relaxed the likeliest forms, and some that were built by rule, with the charge +2, +1 or 0. In each charge that it held, it also relaxed any new form among the lowest two that another learned potential found from those forms and 32 or more distortions. That search had two rounds, whose starts and forms are counted together, repeats included. The second had more and other distortions, and handed up to twice as many forms to r²SCAN. HSE06 relaxed the lowest of them and further starts, with the charge +1 or 0. Each charge's lowest state was then solved again, in every functional, with a free spin and a search for lower electronic states. A charge counts only if it stays at the defect. Its periodic images are removed by this study's own solution of Komsa and Pasquarello's model, with a Gaussian charge and a fitted dipole between layers of calculated permittivity, lined up at the far atoms. As a check, HSE06 relaxed each state again in a cell of twice the area, without that search. A layer's band edges are calculated apart, in the same functional on a k-mesh, and lined up by the potential at its inner atoms. They are the bulk material's, and lack a thin layer's confinement, though a monolayer's are those of the lone sheet. A crystal's have r²SCAN's shift from spin–orbit coupling, which nothing else has, and a glass's lie in the tails of its bands. No energy has vibrations or temperature.", "known_errors": "Against 10 measured levels of dangling bonds at Si and SiC under SiO₂, HSE06 was 0.58 eV off on average (28% of the gap). That failed our check, as it did no better between like cases than predicting no change. On Si its +1/0 levels were on average 0.31 eV too low (28%), and its 0/−1 levels 0.13 eV too high (12%). On SiC those of a C adatom over a second-layer C, which may not be the measured centre, were 2.01 eV too high (62%). Against 46 measured levels of main-group defects in bulk crystals, placed in the middle of such stacks' channels, HSE06 gave a value for 43, and was 0.13 eV off on average (7% of the gap). That missed our marks, but beat predicting no change between like cases. Against 24 measured levels of transition metals placed likewise, HSE06 was 0.18 eV off on average (13% of the gap). That passed our check. Against 9 measured levels in insulators, which are less surely assigned, HSE06 gave a value for 7, and was 0.54 eV off on average (8% of the insulator's calculated gap), mostly too low. That missed our marks, but beat predicting no change between like cases. Against 36 measured valence offsets at insulators, HSE06 was 0.73 eV off on average (36% of their size), mostly too low. That missed our marks, but beat predicting no change between like cases. HSE06's isotropic hyperfine couplings were a median of 22% from 9 measured ones. That missed our marks, but beat predicting no change between like cases. A 4×4 k-mesh moved r²SCAN's formation energies of seven defects by up to 0.03 eV (about 1%) in a stack on Si that is 12 Å wide, and a Si vacancy's by 0.18 eV (about 5%) in one of 11 Å. The search for forms had one round unless the method says two, and it can miss a lower one, above all in a glass. After one round, a harder search put some charge over 0.1 eV lower in r²SCAN in 18 of 70 random defects, by 0.55 eV on average (19% of those formation energies) and up to 1.3. After two, a third round did so in 8 of 50 others, by 0.47 eV on average (23% of those formation energies) and up to 1.0. A state with fewer than two unpaired electrons had our DFT code's light search for lower electronic states, and its standard one lowered none of 180 such states. In 139 defects, VASP's r²SCAN levels on the same structures differed by 0.02 eV on average (0.8% of the first layer's HSE06 gap).", "notes": ["The clean stack has this site as it stands, so the formation energies are only those of charging or reshaping it.", "None of the other charges that were tried gave HSE06 a deep level in that range. This cell can't show a shallow level.", "In HSE06 the valence band of amorphous Al₂O₃ reaches into the gap of amorphous In₃GaZn₂O₈, to 0.14 eV, so a level or a Fermi level under that lies in that band."], "conventions": "Edges, levels and orbitals count from each functional's own valence edge of amorphous In₃GaZn₂O₈, where that layer comes nearest to the defect. A formation energy has the Fermi level there. Atoms keep their numbers in the clean stack. The near atoms' places count from the defect's centre, with z across the layers. Each is at its periodic image nearest that, so a bond may cross the cell's edge. An IAO charge is an atom's charge in our DFT code's intrinsic atomic orbitals.", "the_site_in_the_clean_stack_in_HSE06": {"atoms": [{"atom": "O104", "bonds_angstrom": ["In 2.104", "In 2.135", "In 2.279"], "bond_angles_degrees": [91.5, 94.2, 99.6], "iao_charge": -0.91}]}, "band_edges_eV": {"HSE06": {"amorphous In₃GaZn₂O₈": {"valence": 0.0, "conduction": 2.26}, "amorphous Al₂O₃": {"valence": 0.14, "conduction": 5.58}}, "HISS": {"amorphous In₃GaZn₂O₈": {"valence": 0.0, "conduction": 3.19}, "amorphous Al₂O₃": {"valence": 0.05, "conduction": 6.56}}, "TASK": {"amorphous In₃GaZn₂O₈": {"valence": 0.0, "conduction": 2.07}, "amorphous Al₂O₃": {"valence": 0.03, "conduction": 6.14}}, "r²SCAN": {"amorphous In₃GaZn₂O₈": {"valence": 0.0, "conduction": 1.18}, "amorphous Al₂O₃": {"valence": 0.14, "conduction": 4.51}}}, "lowest held charges as the Fermi level rises through the gap of amorphous In₃GaZn₂O₈": {"HSE06": ["0"], "HISS": ["0"], "TASK": ["0"], "r²SCAN": ["0"]}, "charge_states": [{"charge": "0", "formation_energy_eV": {"HSE06": 0.0, "HISS": 0.0, "r²SCAN": 0.0}, "in_HSE06": {"net_spin_moment_mu_B": 0, "atoms": [{"atom": "O104", "bonds_angstrom": {"In38": 2.103, "In10": 2.135, "In29": 2.278}, "bond_angles_degrees": [91.5, 94.2, 99.6], "iao_charge": -0.91, "iao_charge_in_the_clean_stack": -0.91}], "largest_move_of_a_host_atom_angstrom": {"within 5 Å": 0.0, "beyond": 0.01}, "included_correction_for_periodic_images_eV": 0.0, "near_atoms_angstrom": {"O104": [0.0, 0.0, 0.0], "In38": [0.47, -2.03, -0.31], "In10": [-2.11, -0.08, -0.32], "In29": [0.37, 0.59, -2.17], "Zn43": [-0.13, 2.49, 0.76], "Zn44": [-0.57, 0.17, 2.63], "O245": [-0.12, 2.55, -1.24], "O110": [1.1, -1.43, -2.2], "O132": [-1.7, -2.15, -0.96], "O138": [0.13, -1.62, 2.56], "O74": [-2.36, -0.63, 1.85], "O263": [-1.76, 0.12, -2.57], "O261": [2.29, 1.39, -1.77], "O70": [1.89, 2.52, 0.72], "In39": [3.19, 0.93, 0.03], "O193": [-0.73, 2.06, 2.53], "O129": [-2.79, 1.88, -0.2]}}, "change of HSE06's formation energy in a cell of twice the area, eV": 0.0}], "charges_tried_and_not_held": {"HSE06": {"+1": "the charge or a change of bonds went elsewhere in the stack"}, "r²SCAN": {"+2": "a hole lay in the stack's own filled states, wholly or in part", "+1": "the charge or a change of bonds went elsewhere in the stack"}}, "run_times": ["r²SCAN relaxation in our DFT code (270 atoms): 64 s on 16 vCPUs (AMD EPYC).", "search of the defect's forms with the learned potential PET-MAD, 2 runs (270 atoms): 125 to 201 s each on 16 vCPUs (Intel Xeon).", "r²SCAN single point with a search for lower states in our DFT code (270 atoms): 129 s on 16 vCPUs (AMD EPYC).", "r²SCAN rough single points on the proposed forms in our DFT code (270 atoms): 169 s on 16 vCPUs (Intel Xeon 6975P-C).", "r²SCAN relaxation in our DFT code, 7 runs (270 atoms): 11 to 40 s each on one H100.", "relaxations with a learned potential, and not DFT, 2 runs (270 atoms): 9 to 13 s each on one shared H100.", "r²SCAN single point with a search for lower states in our DFT code (270 atoms): 13 s on one H100.", "HSE06 relaxation in our DFT code, 2 runs (270 to 540 atoms): 25 to 32 s each on one H200.", "HSE06 single point with a search for lower states in our DFT code (270 atoms): 598 s on 32 vCPUs (AMD EPYC).", "HSE06 relaxation in our DFT code, 3 runs (270 to 540 atoms): 19 to 122 s each on one H100.", "HSE06 single point with a search for lower states in our DFT code (270 atoms): 38 s on one H100.", "HISS single point with a search for lower states in our DFT code (270 atoms): 56 s on one H100.", "HISS single point with a search for lower states in our DFT code (270 atoms): 909 s on 32 vCPUs (Intel Xeon).", "TASK single point with a search for lower states in our DFT code (270 atoms): 13 s on one H100.", "TASK single point with a search for lower states in our DFT code (270 atoms): 136 s on 16 vCPUs (AMD EPYC)."]}